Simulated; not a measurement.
{"property": "XPS core-level shifts at a defect", "host": "Hf₀.₅Zr₀.₅O₂ in hafnia's polar orthorhombic form, with Hf and Zr in alternate (001) planes", "formula": "HfZrO4", "space_group": "Pc", "defect": "La on a site of Hf next to a vacancy of O", "symbol": "La_Hf–v_O(+1)", "charge": 1, "series": ["Core-level shifts of the host's atoms around a guest on a site of Hf next to a vacancy of O in Hf₀.₅Zr₀.₅O₂ in hafnia's polar orthorhombic form, with Hf and Zr in alternate (001) planes"], "method": "Every value is calculated by DFT, and not measured, in the plane-wave PAW program VASP 6.6.1. The cell has 144 sites, on a lattice from r²SCAN in our DFT code, with one mean-value k-point, a cutoff of 410 eV and the PAW files Hf_sv_GW, La, O and Zr_sv. The start is the lowest state of this charge in an earlier search of many sites, shapes and spins, in r²SCAN and HSE06. Its relaxation is in the meta-GGA r²SCAN, as a closed shell. That state's bonds, charges and core levels are used to choose at most three atoms, within 5.5 Å of the defect. On that structure, r²SCAN, the screened hybrid HSE06 and the GGA PBEsol give each one's binding energy as the difference of two total energies (ΔSCF), without and with a whole core hole. Its electron leaves the cell, the valence electrons relax, and the atoms and the other core electrons are held. The hole has no spin, and there is no spin–orbit coupling. Such an energy holds a constant of the PAW file, so only its shift is given, from a reference in the same supercell. Our own code aligns each cell with the perfect one by its far atoms' core levels, and takes out the potential of a charged defect's images, as Kumagai and Oba's point charges (Phys. Rev. B 89, 195205) in the crystal's calculated static permittivity. Bader charges are from critic2, with the smooth valence density summed in the whole density's basins, so they can differ from all-electron ones. The warm-ups start from neutral atoms' density, which in a charged cell draws a harmless warning from VASP's mixer (BRMIX).", "definitions": "A positive shift is to a higher binding energy. It's that between two peaks of one sample, with one Fermi level, in the limit of few defects. A defect that moves the Fermi level also moves all the peaks together, which isn't counted. A charged defect's own potential is counted, with no screening by free carriers or by a nearby defect of the other sign. The initial-state part is from the Kohn–Sham core level in the ground state, and the screening part is the rest, which is negative where the electrons screen the hole better than at the reference. The final state is the one that an SCF with a closed shell reached, and there are no satellites, widths or intensities. Few atoms lie beside a dilute defect, so a shift doesn't show that its peak could be seen. A small v is a vacancy.", "lab_check": "This method missed its lab check, whose mark was a mean miss of 25%. On 36 shifts of a host's atom with one or two known bonds changed, r²SCAN's mean miss was 0.63 eV, or 56% of the measured shifts' mean size (59% in HSE06 and 52% in PBEsol). Of the 34 that were measured at 0.3 eV or more, it gave 33 the right sign and 1 almost no shift, but it gave the smaller shift of Si–H in silicon the wrong sign. All are lines of O, C, Si, Ge or As, so no metal's line was checked, and none was measured at a lone defect in a bulk crystal. They are of the same bond at a surface, at an interface or in a film, where its strain, screening and charge differ. Our shift was too large in 13 of the 14 where our defect was charged (mostly O–H), and too small in 15 of the 22 where it was neutral. On 6 shifts between two forms of a guest, mostly in heavily doped or implanted samples, r²SCAN's mean miss was 2.55 eV (89%), with every sign right. Most of that miss is from two shifts in SiO₂ between forms of opposite charge, which it made about 2.5 times too large.", "known_error": "In our tests in r²SCAN, a cell about twice as large moved 35 shifts at 16 charged defects by a mean 0.02 eV (1.5% of their mean size) and at most 0.08, and 12 shifts at 6 neutral ones by a mean 0.04 eV (6%) and at most 0.15, at a deep defect in silicon. A cutoff of 600 eV with harder PAW files for the light elements moved 20 shifts by a mean 0.01 eV (0.7%). Like atoms' core levels in the perfect cells differ by up to 0.04 eV, and mostly by under 0.01, so a shift of under 0.1 eV means little. Searching 61 defects again, with three times the random moves, found a lower state at 7 of their 183 stable charges (4%).", "notes": ["La's own line isn't given, as charge that falls into its 4f shell splits that line.", "In our tests on a few gas molecules, this PAW file for Hf, with its frozen core, made Hf 4f shifts from the HfO₂ molecule's line about 0.3 eV (19%) larger than all-electron ΔSCF's in PySCF."], "lines": [{"line": "O 1s", "atom": "O9", "which": "the O whose bonds the defect changes most, or one of several such, which is on or near a site of its own, 2.4 Å from the nearest part of the defect", "neighbours_in_r²SCAN": "2 Zr at 2.11 to 2.24 Å, 1 Hf at 2.15 Å and 1 La at 2.44 Å", "Bader_charge_in_r²SCAN_e": -1.34, "against": "the line of O on the same kind of site in the perfect crystal", "shift_eV": {"r²SCAN": -0.29, "HSE06": -0.3, "PBEsol": -0.27}, "shift_from_the_mean_line_of_all_its_sites_eV": {"r²SCAN": -0.06, "HSE06": -0.06, "PBEsol": -0.04}, "agreement_between_methods": "The three methods agree on the sign. They span 0.03 eV, or 10% of their mean size.", "parts_in_r²SCAN_eV": {"initial_state": -0.22, "screening": -0.07}, "alignment_and_images_included_in_r²SCAN_eV": 0.18, "reference_sites_in_r²SCAN": [{"share": 0.25, "neighbours": "2 Hf at 2.12 to 2.24 Å and 2 Zr at 2.15 to 2.26 Å", "Bader_charge_e": -1.34, "shift_from_the_mean_eV": 0.21}, {"is_this_atom's": true, "share": 0.25, "neighbours": "2 Hf at 2.13 to 2.25 Å and 2 Zr at 2.13 to 2.26 Å", "Bader_charge_e": -1.34, "shift_from_the_mean_eV": 0.23}, {"share": 0.25, "neighbours": "2 Hf at 2.04 to 2.13 Å and 1 Zr at 2.17 Å", "Bader_charge_e": -1.32, "shift_from_the_mean_eV": -0.22}, {"share": 0.25, "neighbours": "2 Zr at 2.04 to 2.16 Å and 1 Hf at 2.13 Å", "Bader_charge_e": -1.32, "shift_from_the_mean_eV": -0.22}]}, {"line": "Zr 3d", "atom": "Zr7", "which": "the Zr whose bonds the defect changes most, or one of several such, which is on or near a site of its own, 2.4 Å from the nearest part of the defect", "neighbours_in_r²SCAN": "6 O at 2.02 to 2.17 Å", "Bader_charge_in_r²SCAN_e": 2.61, "against": "the line of Zr in the perfect crystal", "shift_eV": {"r²SCAN": 0.13, "HSE06": 0.16, "PBEsol": 0.13}, "agreement_between_methods": "The three methods agree on the sign. They span 0.03 eV, or 21% of their mean size.", "parts_in_r²SCAN_eV": {"initial_state": 0.13, "screening": 0.0}, "alignment_and_images_included_in_r²SCAN_eV": 0.18, "reference_sites_in_r²SCAN": [{"neighbours": "7 O at 2.04 to 2.26 Å", "Bader_charge_e": 2.67}]}, {"line": "Hf 4f", "atom": "Hf6", "which": "the Hf whose bonds the defect changes most, or one of several such, which is on or near a site of its own, 2.4 Å from the nearest part of the defect", "neighbours_in_r²SCAN": "6 O at 1.99 to 2.23 Å", "Bader_charge_in_r²SCAN_e": 2.6, "against": "the line of Hf in the perfect crystal", "shift_eV": {"r²SCAN": 0.15, "HSE06": 0.18, "PBEsol": 0.15}, "agreement_between_methods": "The three methods agree on the sign. They span 0.03 eV, or 19% of their mean size.", "parts_in_r²SCAN_eV": {"initial_state": 0.13, "screening": 0.02}, "alignment_and_images_included_in_r²SCAN_eV": 0.18, "reference_sites_in_r²SCAN": [{"neighbours": "7 O at 2.04 to 2.25 Å", "Bader_charge_e": 2.66}]}], "structure_in_r²SCAN": {"shape": "One La lies on a 7-fold site of Hf, with 7 O at 2.28 to 2.77 Å. A 3-fold site of O is empty, 1.84 Å from the La. The empty site of O is of kind 3 of 4, which has 2 Hf at 2.04 to 2.13 Å and 1 Zr at 2.17 Å in the perfect crystal.", "largest_force_eV_per_Å": 0.03, "triplet_above_the_closed_shell_at_this_structure_and_k_point_eV": 3.98, "nearest_and_most_shifted_atoms": {"columns": "atom, x, y and z (Å from the defect's middle), Bader charge (e), and initial-state shift (eV; Hf 4f, O 1s and Zr 3d) from its own site in the perfect crystal, or for one of the defect's own atoms from its reference", "rows": ["La1 0.372 -0.756 0.363 +2.12 –", "O2 -1.042 2.762 -0.891 -1.36 +0.62", "O3 -0.967 -2.039 1.694 -1.32 -0.01", "O4 2.317 0.195 -0.462 -1.32 -0.02", "O5 1.114 0.135 2.412 -1.30 -0.09", "Hf6 -2.323 1.852 0.450 +2.60 +0.13", "Zr7 0.253 1.873 -2.394 +2.61 +0.13", "O8 -1.167 -2.020 -0.991 -1.33 +0.01", "O9 1.651 -2.363 -0.959 -1.34 -0.22", "O10 1.775 -2.294 1.667 -1.32 -0.01", "O11 -1.421 0.662 1.917 -1.36 +0.53", "O12 -2.836 0.102 -0.409 -1.34 +0.34", "O13 -1.536 0.779 -2.906 -1.33 +0.14", "O14 1.525 2.734 -0.941 -1.35 +0.27", "O15 0.998 0.053 -2.841 -1.32 +0.26", "O16 -0.934 3.157 1.613 -1.35 +0.20", "Zr17 -2.438 -0.956 2.876 +2.68 +0.31", "O18 -0.872 3.212 -3.486 -1.33 +0.34", "O19 -3.557 2.814 1.680 -1.32 +0.41", "O20 1.778 2.766 -3.525 -1.33 +0.44", "Zr21 -2.454 4.139 -2.158 +2.67 +0.43"]}, "primitive_cell_Å": ["0.0000 5.0511 0.0000", "-0.0077 0.0000 5.0781", "5.2654 0.0000 -0.0080"], "supercell_matrix": [[-2, 1, -1], [1, -2, -1], [-1, -2, 1]], "nearest_image_Å": 12.5}, "run_times": ["r²SCAN relaxation in VASP, with core levels and a triplet's single point (143 atoms): 1,708 s on 16 vCPUs (AMD EPYC).", "r²SCAN relaxation of the perfect cell in VASP, with core levels (144 atoms): 748 s on 16 vCPUs (AMD EPYC).", "r²SCAN single point in VASP, and its Bader charges in critic2, 2 runs (143 to 144 atoms): 243 to 341 s each on 16 vCPUs (AMD EPYC, Intel Xeon).", "r²SCAN single points without a core hole and with each, in VASP, from a semilocal warm-up, 4 runs (143 to 144 atoms): 438 to 1,221 s each on 16 vCPUs (AMD EPYC, Intel Xeon).", "HSE06 single point without a core hole, in VASP, from a semilocal warm-up, 2 runs (143 to 144 atoms): 1,276 to 1,970 s each on 16 vCPUs (AMD EPYC, Intel Xeon).", "HSE06 single point with a core hole, in VASP, from a semilocal warm-up, 9 runs (143 to 144 atoms): 953 to 2,208 s each on 16 vCPUs (AMD EPYC, Intel Xeon).", "PBEsol single points without a core hole and with each, in VASP, from a semilocal warm-up, 4 runs (143 to 144 atoms): 208 to 1,186 s each on 16 vCPUs (AMD EPYC).", "PBEsol single point without a core hole, in VASP, from a semilocal warm-up (144 atoms): 122 s on 16 vCPUs (AMD EPYC)."]}